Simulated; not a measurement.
{"formula": "SrLaIn", "space_group": "Pnma", "property": "Bader charges", "method": {"name": "r²SCAN, with Bader's analysis of the density", "program": "our DFT code", "known_error": "In our tests on over 100 crystals, our DFT code's and VASP's mean charges of an element differed by 0.01 e in the median, and by about 0.3 e at most, in perchlorates, where our DFT code's match a calculation with all the electrons."}, "notes": ["A Bader charge is not an oxidation state: in a salt it's usually smaller, and in an alloy it also counts how the atoms share the space.", "Our own script averages the atoms' charges, and gives any maximum of the density on a bond between two like atoms of a non-metal or metalloid to those atoms.", "Electrons between the atoms, as in an electride, count as an atom's unless the density has a maximum there."], "caution": "The crystal's structure or ground state is in some doubt; see the notes after the results.", "structure": {"cell": {"a": 7.474, "b": 5.685, "c": 9.879}, "sites": [["Sr", "4c", 0.0048, 0.25, 0.2276], ["La", "4c", 0.2216, 0.25, 0.5831], ["In", "4c", 0.2553, 0.25, 0.9148]], "relaxed_in": "r²SCAN", "starting_structure": "a calculated one from the Open Quantum Materials Database"}, "values": {"mean_charges_e": {"Sr": 1.16, "La": 1.05, "In": -2.2}, "mean_basin_volumes_Å3": {"Sr": 23.2, "La": 30.5, "In": 51.2}}, "ground_state": {"method": "r²SCAN", "program": "our DFT code", "energy_above_hull_meV_per_atom": 0, "magnetic_order": "none"}, "notes_on_the_results": {"notes": ["The remaining notes are on the crystal's structure and ground state.", "The ground state's bands, in r²SCAN, touch or overlap only slightly, and that functional can close a real gap."]}, "run_times": {"this_property": ["Our DFT code, r²SCAN single point with Bader charges (12 atoms, 224 k-points): 18 s on 16 vCPUs (AMD EPYC)."]}}